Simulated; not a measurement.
{"reaction": "SnMe(NMe2)3 → SnMe(NMe2)2 + NMe2", "what": "Loss of NMe2 from tris(dimethylamido)(methyl)tin as a radical, in the gas", "ligands": {"Me": "methyl", "NMe2": "dimethylamido"}, "about": "Each species is calculated as one uncharged molecule in vacuum, in its lowest form found, whatever its form in a real solid, liquid or vapour. Molecules are chosen to fill series, and some have never been made.", "series": ["Loss of NMe2 from MMe(NMe2)3 as a radical, in the gas", "Loss of X from SnMeX3 as a radical, in the gas", "Loss of NMe2 from Sn(NMe2)3Z as a radical, in the gas", "Loss of NMe2 from Sn(NMe2)ₙMe₄₋ₙ as a radical, in the gas"], "method": {"program": "The DFT code, in Gaussian basis sets, with all electrons and scalar relativity (X2C).", "structures": "Shapes, conformers and spins were searched with the learned potential OrbMol-v2. The lowest few of each spin were then relaxed in PBE0-D3(BJ), which also gave the harmonic vibrations. That used x2c-TZVPPall on C and H, and the energies' basis on other atoms.", "energies": "Single points on those structures, each with a search for lower electronic states, in x2c-TZVPPall (quadruple zeta from K on) with added diffuse functions, and with no counterpoise correction. Open shells are unrestricted, and so is a singlet where that lowers it. Each species has the spin that is lowest in ωB97M-V, which is the main method. ωB97M(2) is a double hybrid.", "CCSD(T)": "On restricted Hartree–Fock orbitals, in x2c-TZVPPall, plus MP2's change on going to x2c-QZVPPall with added diffuse functions. Hf to Hg instead have cc-pwCVTZ-PP and cc-pwCVQZ-PP, with core potentials. The valence is correlated, with any shells just under it, and the rest is frozen. It isn't extrapolated to a complete basis.", "thermal_terms": "An ideal gas at 1 bar, of rigid rotors with PBE0-D3(BJ)'s unscaled harmonic vibrations. The entropy of modes under about 100 cm⁻¹ is damped by Grimme's formula. Only one conformer counts, so entropies and free energies of floppy molecules are rough. All the methods share these terms, and the spin–orbit shift.", "charges_and_bond_orders": "Intrinsic charges and spin populations come from the DFT code's own form of intrinsic atomic orbitals, and bond orders are Wiberg–Mayer indices in similar orbitals.", "spin_orbit_coupling": "Its shift is that of self-consistent two-component PBE0, in a triple-zeta basis with spin–orbit core potentials on heavy atoms. A light degenerate radical has its first-order lowering instead, and a free F, Cl or Br atom has its hydride's shift plus that lowering (an atom's from the DFT code's built-in PBE atom)."}, "check_against_measurements": "This reaction counts as unchecked, as the check had too few cases like it. On 36 measured main-group bond enthalpies (nearly all to H, halogens or alkyls, and none of them to Ga or In), ωB97M-V is off by a mean of 10 kJ/mol (3.1%), and passes the marks that were set beforehand.", "check_of_the_search": "Of 139 random reactions that were searched again, with 2.5 times the effort and other random starts, 0 of 263 species and 2 of 32 saddles came out over 4 kJ/mol lower. The largest fall in a barrier was 41 kJ/mol (13%). The reaction enthalpies moved by a mean of 0.1 kJ/mol (0.04%). That leaves out 1 whose repeat hadn't ended.", "products_less_reactants": {"enthalpy_at_298_K_kJ_per_mol": {"ωB97M-V": 249.9, "PBE0-D3(BJ)": 228.5, "r²SCAN-D4": 202.7, "ωB97M(2)": 257.3, "CCSD(T)": 256.1}, "agreement": "The 5 values agree on its sign. They span 55 kJ/mol, or 22% of ωB97M-V's.", "its_parts_kJ_per_mol": {"ωB97M-V electronic energy": 262.7, "spin–orbit shift": -0.2, "PBE0-D3(BJ) zero-point energy": -14.0, "heating to 298 K": 1.4}, "PBE0-D3(BJ)_entropy_at_298_K_J_per_mol_K": 198, "ωB97M-V_Gibbs_energy_at_1_bar_kJ_per_mol": {"298 K": 191, "500 K": 149, "700 K": 107}, "D3(BJ)_dispersion's_part_of_PBE0's_value_kJ_per_mol": 19.2}, "the_broken_bond_in_PBE0-D3(BJ)": {"ligand": "NMe2", "distances_Å": {"Sn–N": 2.029}, "bond_order": 0.77, "relaxed_force_constant_N_per_m": 253, "ligand's_intrinsic_charge_e": -0.39, "ligand's_Bader_charge_e": -0.56, "electronic_energy_to_part_the_unrelaxed_fragments_kJ_per_mol": 262, "their_relaxation_afterwards_kJ_per_mol": {"the rest": -20, "the ligand": -2}}, "ceilings_on_the_rate": {"method": "A rough ceiling, as no path was searched: the equilibrium constant, times the rate at which the two products would rejoin if every collision of hard spheres 5 Å across did so, and at most kT/h. A barrier to rejoining, a change of spin or the need to line up makes the real rate lower, perhaps by powers of ten. It's the forward rate alone, in the high-pressure limit, so a small molecule at a reactor's pressure can be far slower, and a surface far faster. The rates aren't checked against measurements, and an error of 10 kJ/mol changes one 8-fold at 300 °C. The methods share their entropies, whose error can be tenfold too, and isn't in the spread.", "200 °C": {"log10_of_the_rate_per_s": {"ωB97M-V": -7.2, "PBE0-D3(BJ)": -4.9, "r²SCAN-D4": -2.0, "ωB97M(2)": -8.0, "CCSD(T)": -7.9}, "spread_across_methods_in_powers_of_ten": 6.0, "in_ωB97M-V": {"set_by": "the products' parting", "ΔH_kJ_per_mol": 249, "log10_of_the_prefactor_of_exp(−ΔH/RT)_per_s": 20.2}}, "300 °C": {"log10_of_the_rate_per_s": {"ωB97M-V": -2.4, "PBE0-D3(BJ)": -0.4, "r²SCAN-D4": 1.9, "ωB97M(2)": -3.1, "CCSD(T)": -3.0}, "spread_across_methods_in_powers_of_ten": 5.0, "in_ωB97M-V": {"set_by": "the products' parting", "ΔH_kJ_per_mol": 248, "log10_of_the_prefactor_of_exp(−ΔH/RT)_per_s": 20.2}}, "400 °C": {"log10_of_the_rate_per_s": {"ωB97M-V": 1.0, "PBE0-D3(BJ)": 2.7, "r²SCAN-D4": 4.7, "ωB97M(2)": 0.4, "CCSD(T)": 0.5}, "spread_across_methods_in_powers_of_ten": 4.2, "in_ωB97M-V": {"set_by": "the products' parting", "ΔH_kJ_per_mol": 247, "log10_of_the_prefactor_of_exp(−ΔH/RT)_per_s": 20.1}}}, "species": [{"species": "SnMe(NMe2)3", "name": "tris(dimethylamido)(methyl)tin", "formula": "C7H21N3Sn", "spin": "singlet", "starts_relaxed": {"by the learned potential": 32, "by DFT, until clearly higher": 2}, "in_PBE0-D3(BJ)": {"bonds_to_the_centre": [{"ligand": "Me", "count": 1, "distances_Å": {"Sn–C": 2.135}, "bond_order": 0.85, "relaxed_force_constant_N_per_m": 215, "ligand's_intrinsic_charge_e": -0.27}, {"ligand": "NMe2", "count": 3, "distances_Å": {"Sn–N": 2.029}, "bond_order": 0.77, "relaxed_force_constant_N_per_m": 253, "ligand's_intrinsic_charge_e": -0.39}], "angles_degrees": {"C–Sn–N": [109, 120], "N–Sn–N": [101, 117]}, "centre's_charge_e": {"intrinsic": 1.41, "Bader": 2.02}, "dipole_moment_D": 1.13, "highest_filled_level_eV": -5.62, "orbital_gap_eV": 5.24, "zero_point_energy_kJ_per_mol": 736.8, "entropy_at_298_K_J_per_mol_K": 565, "strongest_harmonic_infrared_bands_[cm⁻¹,km/mol]": [[990, 306], [1238, 157], [2946, 544], [2953, 164], [3001, 378]], "atoms_Å": "Sn 0.000 0.000 0.000; C -2.044 -0.617 -0.021; H -2.443 -0.595 -1.034; H -2.629 0.054 0.607; H -2.119 -1.631 0.369; C 2.523 -1.122 -1.170; N 1.104 -1.344 -1.045; C 0.540 -1.993 -2.200; H 2.790 -0.503 -2.042; H 2.913 -0.628 -0.277; H 3.054 -2.077 -1.278; H -0.533 -2.155 -2.071; H 1.001 -2.978 -2.351; H 0.683 -1.425 -3.134; C 1.402 2.573 -0.637; N 0.108 1.942 -0.578; C -0.800 2.444 -1.576; H 2.062 2.165 0.132; H 1.312 3.653 -0.457; H 1.902 2.448 -1.611; H -1.774 1.954 -1.500; H -0.969 3.521 -1.437; H -0.436 2.307 -2.608; C 1.440 -1.167 2.366; N 1.013 0.060 1.745; C 0.744 1.111 2.692; H 1.615 -1.938 1.613; H 2.381 -1.015 2.912; H 0.708 -1.561 3.091; H 0.408 2.013 2.178; H -0.025 0.837 3.434; H 1.653 1.365 3.254"}}, {"species": "SnMe(NMe2)2", "name": "bis(dimethylamido)(methyl)tin", "formula": "C5H15N2Sn", "spin": "doublet", "⟨S²⟩_in_ωB97M-V": 0.76, "starts_relaxed": {"by the learned potential": 32, "by DFT, until clearly higher": 2}, "in_PBE0-D3(BJ)": {"bonds_to_the_centre": [{"ligand": "Me", "count": 1, "distances_Å": {"Sn–C": 2.175}, "bond_order": 0.88, "relaxed_force_constant_N_per_m": 176, "ligand's_intrinsic_charge_e": -0.27}, {"ligand": "NMe2", "count": 1, "distances_Å": {"Sn–N": 2.059}, "bond_order": 0.86, "relaxed_force_constant_N_per_m": 216, "ligand's_intrinsic_charge_e": -0.32}, {"ligand": "NMe2", "count": 1, "distances_Å": {"Sn–N": 2.074}, "bond_order": 0.87, "relaxed_force_constant_N_per_m": 193, "ligand's_intrinsic_charge_e": -0.28}], "angles_degrees": {"C–Sn–N": [102, 104], "N–Sn–N": [101]}, "centre's_charge_e": {"intrinsic": 0.86, "Bader": 1.31}, "centre's_intrinsic_spin_population": 0.45, "dipole_moment_D": 0.15, "highest_filled_level_eV": -5.09, "orbital_gap_eV": 2.42, "zero_point_energy_kJ_per_mol": 520.0, "entropy_at_298_K_J_per_mol_K": 484, "strongest_harmonic_infrared_bands_[cm⁻¹,km/mol]": [[977, 95], [2956, 547], [2963, 99], [3001, 95], [3011, 95]], "atoms_Å": "Sn 0.000 0.000 0.000; C -0.426 0.357 -2.103; H -0.799 1.376 -2.205; H 0.497 0.251 -2.672; H -1.162 -0.353 -2.476; C -2.899 0.859 0.353; N -1.608 0.822 0.990; C -1.720 0.672 2.418; H -2.801 0.950 -0.730; H -3.471 1.730 0.703; H -3.513 -0.031 0.566; H -2.284 -0.227 2.714; H -0.735 0.611 2.886; H -2.242 1.535 2.854; C 2.811 1.123 -0.070; N 1.472 1.413 0.371; C 1.447 2.199 1.576; H 3.411 0.578 0.676; H 2.799 0.528 -0.986; H 3.343 2.059 -0.289; H 1.913 1.698 2.439; H 0.420 2.458 1.837; H 2.000 3.135 1.416"}}, {"species": "NMe2", "name": "dimethylaminyl radical", "formula": "C2H6N", "smiles": "C[N]C", "spin": "doublet", "⟨S²⟩_in_ωB97M-V": 0.754}], "run_times": ["search over shapes, conformers and spins, with the learned potential OrbMol-v2, 3 runs (9 to 32 atoms): 11 to 372 s each on 4 vCPUs (AMD EPYC).", "PBE0-D3(BJ) relaxations and vibrations, in the DFT code (32 atoms): 274 s on 16 vCPUs (AMD EPYC).", "single points in four functionals, with PBE0's charges and bond orders, in the DFT code (32 atoms): 111 s on 16 vCPUs (AMD EPYC).", "PBE0-D3(BJ) relaxations and vibrations, in the DFT code (23 atoms): 324 s on 8 vCPUs (AMD EPYC).", "single points in four functionals, with PBE0's charges and bond orders, in the DFT code (23 atoms): 107 s on 8 vCPUs (AMD EPYC).", "PBE0-D3(BJ) relaxations and vibrations, in the DFT code (9 atoms): 16 s on 4 vCPUs (AMD EPYC).", "single points in four functionals, with PBE0's charges and bond orders, in the DFT code (9 atoms): 31 s on 4 vCPUs (AMD EPYC).", "PBE0 single points without and with spin–orbit coupling, in the DFT code, 2 runs (23 to 32 atoms): 19 to 65 s each on 8 vCPUs (AMD EPYC).", "CCSD(T) in a triple-zeta basis, and MP2 in a quadruple-zeta one, in the DFT code, 2 runs (23 to 32 atoms): 59 s each on one H200.", "PBE0 single points without and with spin–orbit coupling, in the DFT code (9 atoms): 23 s on 4 vCPUs (AMD EPYC).", "CCSD(T) in a triple-zeta basis, and MP2 in a quadruple-zeta one, in the DFT code (9 atoms): 28 s on 8 vCPUs (AMD EPYC).", "PBE0-D3(BJ) single points of the two unrelaxed fragments, in the DFT code (23 atoms): 8 s on 8 vCPUs (AMD EPYC)."]}